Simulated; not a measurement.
{"reaction": "GaMe2(iPr-amd) → GaMe2 + iPr-amd", "what": "Loss of iPr-amd from (N,N'-diisopropylacetamidinato)dimethylgallium as a radical, in the gas", "ligands": {"Me": "methyl", "iPr-amd": "N,N'-diisopropylacetamidinato"}, "about": "Each species is calculated as one uncharged molecule in vacuum, in its lowest form found, whatever its form in a real solid, liquid or vapour. Molecules are chosen to fill series, and some have never been made.", "series": ["Loss of iPr-amd from MMe2(iPr-amd) as a radical, in the gas", "Loss of X from GaMe2X as a radical, in the gas", "Loss of iPr-amd from Ga(iPr-amd)Z2 as a radical, in the gas"], "method": {"program": "The DFT code, in Gaussian basis sets, with all electrons and scalar relativity (X2C).", "structures": "Shapes, conformers and spins were searched with the learned potential OrbMol-v2. The lowest few of each spin were then relaxed in PBE0-D3(BJ), which also gave the harmonic vibrations. That used x2c-TZVPPall on C and H, and the energies' basis on other atoms.", "energies": "Single points on those structures, each with a search for lower electronic states, in x2c-TZVPPall (quadruple zeta from K on) with added diffuse functions, and with no counterpoise correction. Open shells are unrestricted, and so is a singlet where that lowers it. Each species has the spin that is lowest in ωB97M-V, which is the main method. ωB97M(2) is a double hybrid.", "CCSD(T)": "On restricted Hartree–Fock orbitals, in x2c-TZVPPall, plus MP2's change on going to x2c-QZVPPall with added diffuse functions. Hf to Hg instead have cc-pwCVTZ-PP and cc-pwCVQZ-PP, with core potentials. The valence is correlated, with any shells just under it, and the rest is frozen. It isn't extrapolated to a complete basis.", "thermal_terms": "An ideal gas at 1 bar, of rigid rotors with PBE0-D3(BJ)'s unscaled harmonic vibrations. The entropy of modes under about 100 cm⁻¹ is damped by Grimme's formula. Only one conformer counts, so entropies and free energies of floppy molecules are rough. All the methods share these terms, and the spin–orbit shift.", "charges_and_bond_orders": "Intrinsic charges and spin populations come from the DFT code's own form of intrinsic atomic orbitals, and bond orders are Wiberg–Mayer indices in similar orbitals.", "spin_orbit_coupling": "Only degenerate radicals' first-order lowering is counted, from their PBE0 orbitals, or for a free atom from the DFT code's built-in PBE atom."}, "check_against_measurements": "This reaction counts as unchecked, as the check had too few cases like it. On 36 measured main-group bond enthalpies (nearly all to H, halogens or alkyls, and none of them to Ga or In), ωB97M-V is off by a mean of 10 kJ/mol (3.1%), and passes the marks that were set beforehand.", "check_of_the_search": "Of 139 random reactions that were searched again, with 2.5 times the effort and other random starts, 0 of 263 species and 2 of 32 saddles came out over 4 kJ/mol lower. The largest fall in a barrier was 41 kJ/mol (13%). The reaction enthalpies moved by a mean of 0.1 kJ/mol (0.04%). That leaves out 1 whose repeat hadn't ended.", "products_less_reactants": {"enthalpy_at_298_K_kJ_per_mol": {"ωB97M-V": 414.1, "PBE0-D3(BJ)": 403.1, "r²SCAN-D4": 394.2, "ωB97M(2)": 425.7, "CCSD(T)": 426.3}, "agreement": "The 5 values agree on its sign. They span 32 kJ/mol, or 8% of ωB97M-V's.", "its_parts_kJ_per_mol": {"ωB97M-V electronic energy": 427.0, "spin–orbit shift": 0.0, "PBE0-D3(BJ) zero-point energy": -13.7, "heating to 298 K": 0.8}, "PBE0-D3(BJ)_entropy_at_298_K_J_per_mol_K": 205, "ωB97M-V_Gibbs_energy_at_1_bar_kJ_per_mol": {"298 K": 353, "500 K": 310, "700 K": 267}, "D3(BJ)_dispersion's_part_of_PBE0's_value_kJ_per_mol": 20.7}, "the_broken_bond_in_PBE0-D3(BJ)": {"ligand": "iPr-amd", "binds": "by 2 of its 2 possible donor atoms", "distances_Å": {"Ga–N": [2.019, 2.022]}, "sum_of_those_bonds'_orders": 1.07, "ligand's_intrinsic_charge_e": -0.23, "ligand's_Bader_charge_e": -0.58, "electronic_energy_to_part_the_unrelaxed_fragments_kJ_per_mol": 453, "their_relaxation_afterwards_kJ_per_mol": {"the rest": -2, "the ligand": -36}}, "ceilings_on_the_rate": {"method": "A rough ceiling, as no path was searched: the equilibrium constant, times the rate at which the two products would rejoin if every collision of hard spheres 5 Å across did so, and at most kT/h. A barrier to rejoining, a change of spin or the need to line up makes the real rate lower, perhaps by powers of ten. It's the forward rate alone, in the high-pressure limit, so a small molecule at a reactor's pressure can be far slower, and a surface far faster. The rates aren't checked against measurements, and an error of 10 kJ/mol changes one 8-fold at 300 °C. The methods share their entropies, whose error can be tenfold too, and isn't in the spread.", "200 °C": {"log10_of_the_rate_per_s": {"ωB97M-V": -25.1, "PBE0-D3(BJ)": -23.9, "r²SCAN-D4": -22.9, "ωB97M(2)": -26.4, "CCSD(T)": -26.5}, "spread_across_methods_in_powers_of_ten": 3.5, "in_ωB97M-V": {"set_by": "the products' parting", "ΔH_kJ_per_mol": 413, "log10_of_the_prefactor_of_exp(−ΔH/RT)_per_s": 20.4}}, "300 °C": {"log10_of_the_rate_per_s": {"ωB97M-V": -17.1, "PBE0-D3(BJ)": -16.1, "r²SCAN-D4": -15.3, "ωB97M(2)": -18.2, "CCSD(T)": -18.2}, "spread_across_methods_in_powers_of_ten": 2.9, "in_ωB97M-V": {"set_by": "the products' parting", "ΔH_kJ_per_mol": 412, "log10_of_the_prefactor_of_exp(−ΔH/RT)_per_s": 20.4}}, "400 °C": {"log10_of_the_rate_per_s": {"ωB97M-V": -11.5, "PBE0-D3(BJ)": -10.7, "r²SCAN-D4": -10.0, "ωB97M(2)": -12.4, "CCSD(T)": -12.5}, "spread_across_methods_in_powers_of_ten": 2.5, "in_ωB97M-V": {"set_by": "the products' parting", "ΔH_kJ_per_mol": 411, "log10_of_the_prefactor_of_exp(−ΔH/RT)_per_s": 20.4}}}, "species": [{"species": "GaMe2(iPr-amd)", "name": "(N,N'-diisopropylacetamidinato)dimethylgallium", "formula": "C10H23GaN2", "spin": "singlet", "starts_relaxed": {"by the learned potential": 32, "by DFT, until clearly higher": 2}, "in_PBE0-D3(BJ)": {"bonds_to_the_centre": [{"ligand": "Me", "count": 2, "distances_Å": {"Ga–C": 1.963}, "bond_order": 0.86, "relaxed_force_constant_N_per_m": 229, "ligand's_intrinsic_charge_e": -0.33}, {"ligand": "iPr-amd", "count": 1, "binds": "by 2 of its 2 possible donor atoms", "distances_Å": {"Ga–N": [2.019, 2.022]}, "sum_of_those_bonds'_orders": 1.07, "ligand's_intrinsic_charge_e": -0.23}], "angles_degrees": {"C–Ga–C": [125], "C–Ga–N": [113], "N–Ga–N": [65]}, "centre's_charge_e": {"intrinsic": 0.88, "Bader": 1.48}, "dipole_moment_D": 2.87, "highest_filled_level_eV": -5.93, "orbital_gap_eV": 5.59, "zero_point_energy_kJ_per_mol": 829.5, "entropy_at_298_K_J_per_mol_K": 585, "strongest_harmonic_infrared_bands_[cm⁻¹,km/mol]": [[1364, 107], [1462, 95], [1590, 648], [3043, 115], [3123, 208]], "atoms_Å": "Ga 0.000 0.000 0.000; C 0.841 -1.350 -1.151; H 0.373 -2.328 -1.013; H 1.902 -1.460 -0.918; H 0.749 -1.072 -2.202; C -0.054 -0.055 1.961; H -0.603 0.803 2.354; H -0.543 -0.965 2.315; H 0.953 -0.039 2.383; C -3.526 -0.688 -0.271; C -3.009 0.373 -1.227; C -3.009 -0.137 -2.664; N -1.688 0.765 -0.807; C -1.077 1.898 -1.106; C -1.714 3.065 -1.790; N 0.189 1.874 -0.727; C 1.089 2.998 -0.757; C 1.035 3.781 0.550; C 2.497 2.499 -1.035; H -2.881 -1.570 -0.304; H -4.537 -0.998 -0.541; H -3.536 -0.314 0.753; H -3.688 1.235 -1.166; H -4.011 -0.444 -2.973; H -2.658 0.632 -3.354; H -2.341 -0.997 -2.753; H -1.256 3.219 -2.769; H -2.781 2.914 -1.931; H -1.562 3.976 -1.211; H 0.803 3.672 -1.575; H 0.027 4.152 0.745; H 1.717 4.634 0.528; H 1.318 3.134 1.383; H 2.817 1.818 -0.242; H 3.206 3.327 -1.075; H 2.537 1.957 -1.980"}}, {"species": "GaMe2", "name": "dimethylgallium", "formula": "C2H6Ga", "spin": "doublet", "⟨S²⟩_in_ωB97M-V": 0.752, "starts_relaxed": {"by the learned potential": 16, "by DFT, until clearly higher": 1}, "in_PBE0-D3(BJ)": {"bonds_to_the_centre": [{"ligand": "Me", "count": 2, "distances_Å": {"Ga–C": 1.987}, "bond_order": 0.91, "relaxed_force_constant_N_per_m": 194, "ligand's_intrinsic_charge_e": -0.29}], "angles_degrees": {"C–Ga–C": [119]}, "centre's_charge_e": {"intrinsic": 0.59, "Bader": 0.81}, "centre's_intrinsic_spin_population": 0.76, "dipole_moment_D": 0.6, "highest_filled_level_eV": -4.92, "orbital_gap_eV": 3.0, "zero_point_energy_kJ_per_mol": 183.1, "entropy_at_298_K_J_per_mol_K": 323, "strongest_harmonic_infrared_bands_[cm⁻¹,km/mol]": [[501, 15], [542, 47], [774, 46], [3034, 21], [3117, 23]], "atoms_Å": "Ga 0.000 0.000 0.000; C -1.288 1.513 0.033; H -2.284 1.221 0.361; H -0.901 2.288 0.702; H -1.352 1.936 -0.973; C 1.880 0.365 -0.533; H 2.501 -0.528 -0.547; H 2.306 1.087 0.170; H 1.880 0.819 -1.527"}}, {"species": "iPr-amd", "name": "the neutral radical of the N,N'-diisopropylacetamidinato ligand", "formula": "C8H17N2", "smiles": "CC([N]C(C)C)=NC(C)C", "spin": "doublet", "⟨S²⟩_in_ωB97M-V": 0.785}], "run_times": ["search over shapes, conformers and spins, with the learned potential OrbMol-v2, 3 runs (9 to 36 atoms): 27 to 308 s each on 4 vCPUs (AMD EPYC).", "PBE0-D3(BJ) relaxations and vibrations, in the DFT code (36 atoms): 426 s on 16 vCPUs (AMD EPYC).", "single points in four functionals, with PBE0's charges and bond orders, in the DFT code (36 atoms): 201 s on 16 vCPUs (AMD EPYC).", "PBE0-D3(BJ) relaxations and vibrations, in the DFT code (9 atoms): 87 s on 4 vCPUs (AMD EPYC).", "single points in four functionals, with PBE0's charges and bond orders, in the DFT code (9 atoms): 61 s on 4 vCPUs (AMD EPYC).", "PBE0-D3(BJ) relaxations and vibrations, in the DFT code (27 atoms): 157 s on 8 vCPUs (AMD EPYC).", "single points in four functionals, with PBE0's charges and bond orders, in the DFT code (27 atoms): 99 s on 8 vCPUs (AMD EPYC).", "CCSD(T) in a triple-zeta basis, and MP2 in a quadruple-zeta one, in the DFT code, 2 runs (27 to 36 atoms): 61 to 72 s each on one H200.", "CCSD(T) in a triple-zeta basis, and MP2 in a quadruple-zeta one, in the DFT code (9 atoms): 42 s on 8 vCPUs (AMD EPYC).", "PBE0-D3(BJ) single points of the two unrelaxed fragments, in the DFT code (27 atoms): 17 s on 8 vCPUs (AMD EPYC)."]}